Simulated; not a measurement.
{"formula": "C4H6AgN3", "space_group": "I-42d", "property": "electric field gradients and quadrupole couplings", "method": {"name": "r²SCAN+rVV10", "program": "dft", "known_error": "In our tests on 74 crystals, 83 quadrupole couplings of various elements lay typically 10% from the measured ones, and within 25% four times in five, though small ones can be far off."}, "notes": ["The gradients are for atoms at rest. Vzz is the tensor's principal value of largest size. A coupling is the size of eQVzz/h, for the isotope's tabulated quadrupole moment Q (Stone, IAEA, INDC(NDS)-0833, 2021). A site's number counts its element's sites in the structure's order.", "Our tests had no ²H, and no ¹⁴N in a molecule. Where water or a CH₃, NH₃ or NH₄ group turns, a measured coupling is an average, and can be far smaller.", "The remaining notes are on the crystal's structure and ground state.", "The gap in r²SCAN+rVV10 is typically 20 to 30% too narrow, by our tests."], "caution": "Some of these results are doubtful; see the notes after them.", "structure": {"cell": {"a": 14.864, "c": 4.901}, "sites": [["Ag", "8d", 0.1836, 0.25, 0.125], ["C", "16e", 0.0027, 0.639, 0.5018], ["C", "16e", 0.0325, 0.7025, 0.2869], ["N", "8d", 0.0233, 0.25, 0.125], ["N", "16e", 0.1183, 0.7194, 0.2301], ["H", "16e", 0.0483, 0.17, 0.6186], ["H", "16e", 0.0278, 0.0789, 0.8372], ["H", "16e", 0.0597, 0.619, 0.6281]], "relaxed_in": "r²SCAN+rVV10", "starting_structure": "a measured one from the Crystallography Open Database"}, "values": {"sites": {"Ag": {"Vzz_1e21_V_per_m2": 22.6, "asymmetry": 0.6}, "C1": {"Vzz_1e21_V_per_m2": 0.82, "asymmetry": 0.41}, "C2": {"Vzz_1e21_V_per_m2": -1.58, "asymmetry": 0.82}, "N1": {"Vzz_1e21_V_per_m2": -5.17, "asymmetry": 0.57, "Vzz_axis": "at right angles to c", "isotope": "14N", "quadrupole_coupling_size_MHz": 2.55, "highest_NQR_line_MHz": 2.28}, "N2": {"Vzz_1e21_V_per_m2": 6.46, "asymmetry": 0.52, "Vzz_axis": "at 55° to its shortest bond (to C)", "isotope": "14N", "quadrupole_coupling_size_MHz": 3.19, "highest_NQR_line_MHz": 2.81}, "H1": {"Vzz_1e21_V_per_m2": 2.77, "asymmetry": 0.05, "isotope": "2H", "quadrupole_coupling_size_MHz": 0.192, "highest_NQR_line_MHz": 0.146}, "H2": {"Vzz_1e21_V_per_m2": 2.81, "asymmetry": 0.03, "isotope": "2H", "quadrupole_coupling_size_MHz": 0.194, "highest_NQR_line_MHz": 0.147}, "H3": {"Vzz_1e21_V_per_m2": 2.82, "asymmetry": 0.03, "isotope": "2H", "quadrupole_coupling_size_MHz": 0.195, "highest_NQR_line_MHz": 0.148}}}, "ground_state": {"method": "r²SCAN+rVV10", "program": "dft", "energy_above_hull_meV_per_atom": 179, "magnetic_order": "none"}, "notes_on_the_results": {"notes": ["By Löwdin's projections, N1's p orbital along the axis of Vzz holds 1.55 electrons, and the two across it 1.23 each on average; N2's p orbital along the axis of Vzz holds 1.03 electrons, and the two across it 1.42 each on average. These counts move charge from anions to cations, so they compare only between sites with like neighbours, and to about 0.03 electron. In our tests such counts followed large changes of a gradient, but not always those of about 10%.", "Where the asymmetry is near 1, Vzz's sign and axis say little.", "The remaining notes are on the crystal's structure and ground state.", "Its volume ends 7% smaller than in the measured structure from which it began.", "Learned potentials relaxed some other structures of this formula and put them higher, and DFT didn't calculate them, so one may still be lower."]}, "run_times": {"this_property": ["r²SCAN+rVV10 single point with electric field gradients (56 atoms, 81 k-points): 21 s on 16 vCPUs (AMD EPYC).", "r²SCAN+rVV10 single point (56 atoms, 81 k-points): 34 s on 16 vCPUs (AMD EPYC).", "Together these used 15 vCPU-minutes."]}}